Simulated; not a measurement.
{"material": "amorphous Ga₀.₅Hf₀.₅O₁.₅N₀.₁₇ on GaN", "family": "amorphous insulators on GaN and silicon carbide", "design": {"channel": "GaN", "host": "Hf", "guest": "Ga", "share": 0.5, "nitrogen": 0.1}, "what": "one cell of amorphous Ga₀.₅Hf₀.₅O₁.₅N₀.₁₇", "formula": "Ga21Hf21N7O63", "method": "Quenched from the melt with the learned potential PET-MAD, which also gave the vibrations, and relaxed with its cell in r²SCAN (our DFT code). The gap with vibrations is from one snapshot, so its difference from the gap at rest is noisy. A gap is at Γ. It passes over one filled level for every 20 anions, and up to as many empty ones that are spread over fewer than ten atoms. The optical permittivity is from r²SCAN in VASP.", "check_against_measurements": {"summary": "Barriers for holes were compared with 18 photoemission values from three groups, mostly of simple oxides on GaN. A change of insulator within one group's values was 0.63 eV off, against 1.03 eV for predicting no change, but among the metal oxides alone it was hardly better than predicting no change. Barriers for electrons failed the same check (1.6 eV off, no better than no change), and oxynitrides, the interface's own dipole and the other properties are unchecked.", "properties": {"barrier for holes": {"bar": "missed, with an error in a change of 0.63 eV, where 0.5 was allowed and predicting no change gives 1.03", "least_change_taken_as_resolved": "0.65 eV"}}, "failed": {"barrier for electrons": "an error in a change of 1.63 eV, against a bar of 0.50 and 1.60 for predicting no change"}}, "known_limit": "Against 12 measured cases on GaN and SiC, ten of this method's conduction edges were within about 0.8 eV, as often high as low. MgO's was about 3 eV too low, and that of an oxide of Al and Ti 1.5 eV too high. So a change in the barrier for electrons between insulators was no better than predicting none.", "caveats": ["By our own rule, a cell is partly crystallised if its cations' strongest Bragg peak is over half a perfect crystal's. Glassy ones have 0.15 to 0.4 of it, and some lie between.", "The hybrid's gaps of these glasses can miss those of real films by about 2 eV either way. Silica's is 9.9 eV against a measured 8.9 (Afanas'ev and Stesmans, 2000), and MgO's barriers on GaN are 2.3 eV for holes and 0.1 for electrons, against a measured 1.2 and 2.8 (Supardan and colleagues, 2019)."], "quench_ps": 14.7, "partly_crystallised": false, "density_g_cm3": 7.484, "optical_permittivity_zz": 4.077, "gap_ev": {"r2scan": 3.625, "hse06": 4.682, "dielectric_dependent_pbe0": 5.38, "dielectric_dependent_pbe0_with_vibrations": 5.177}, "cations": {"Ga": {"anions_around": 4.333, "median_bond_angstrom": 1.887}, "Hf": {"anions_around": 6.476, "median_bond_angstrom": 2.126}}, "largest_force_left_ev_angstrom": 0.038, "structure_from_learned_potential": {"lattice_angstrom": [[11.239, 0.0, 0.0], [0.0, 11.239, 0.0], [0.0, 0.0, 11.239]], "sites_fractional": [["Ga", 0.392, 0.5055, 0.2627], ["O", 0.8828, 0.7863, 0.4222], ["Hf", 0.9048, 0.5979, 0.4303], ["O", 0.5867, 0.2611, 0.7961], ["Hf", 0.9094, 0.2942, 0.3413], ["Ga", 0.0134, 0.8332, 0.5103], ["Ga", 0.3148, 0.5818, 0.7874], ["O", 0.7164, 0.5147, 0.1096], ["O", 0.4708, 0.9133, 0.3255], ["N", 0.247, 0.0835, 0.3064], ["O", 0.8711, 0.8931, 0.1459], ["Hf", 0.3958, 0.4136, 0.5935], ["Hf", 0.7053, 0.4045, 0.5358], ["O", 0.4499, 0.4837, 0.7631], ["O", 0.8574, 0.1064, 0.6824], ["O", 0.3477, 0.1066, 0.7142], ["O", 0.5921, 0.0412, 0.1096], ["Hf", 0.9026, 0.5333, 0.1035], ["O", 0.0836, 0.7658, 0.9728], ["Ga", 0.3724, 0.3151, 0.0624], ["O", 0.9615, 0.1365, 0.2711], ["O", 0.2998, 0.5688, 0.6197], ["Ga", 0.1931, 0.2132, 0.4086], ["Ga", 0.9306, 0.8218, 0.0086], ["O", 0.8506, 0.6775, 0.9989], ["O", 0.3445, 0.2924, 0.9004], ["O", 0.9162, 0.4277, 0.9439], ["O", 0.2592, 0.7275, 0.8294], ["O", 0.6612, 0.7394, 0.162], ["O", 0.3973, 0.9004, 0.1112], ["Hf", 0.0639, 0.0581, 0.9041], ["Hf", 0.8739, 0.497, 0.7732], ["O", 0.9775, 0.1099, 0.0608], ["O", 0.0713, 0.9663, 0.4521], ["O", 0.3275, 0.9792, 0.5232], ["Ga", 0.1456, 0.4598, 0.2726], ["Ga", 0.4644, 0.1783, 0.4779], ["O", 0.4355, 0.7423, 0.4933], ["Hf", 0.5635, 0.4294, 0.8905], ["O", 0.2908, 0.7056, 0.0964], ["N", 0.5471, 0.3119, 0.0541], ["O", 0.2136, 0.5017, 0.8964], ["Hf", 0.2547, 0.8443, 0.9873], ["Ga", 0.8551, 0.9519, 0.7416], ["O", 0.1366, 0.2948, 0.271], ["O", 0.0033, 0.4595, 0.3698], ["Ga", 0.2238, 0.5624, 0.0534], ["Ga", 0.6081, 0.84, 0.7516], ["Hf", 0.7752, 0.8181, 0.2866], ["Hf", 0.2523, 0.6856, 0.4915], ["O", 0.0815, 0.5503, 0.1436], ["Ga", 0.3891, 0.7831, 0.2374], ["N", 0.2986, 0.4404, 0.1445], ["O", 0.854, 0.6364, 0.2534], ["Hf", 0.314, 0.9349, 0.7082], ["Hf", 0.6527, 0.5763, 0.267], ["Ga", 0.2202, 0.9505, 0.3998], ["O", 0.7479, 0.9919, 0.3148], ["Ga", 0.4356, 0.1805, 0.8208], ["O", 0.3324, 0.2791, 0.4726], ["O", 0.4748, 0.8753, 0.6699], ["O", 0.6134, 0.8202, 0.9186], ["O", 0.5498, 0.2945, 0.5753], ["O", 0.5123, 0.5719, 0.9802], ["N", 0.5273, 0.1757, 0.3186], ["O", 0.6951, 0.9775, 0.7328], ["O", 0.7852, 0.182, 0.0088], ["O", 0.0702, 0.1762, 0.7664], ["N", 0.7822, 0.2343, 0.4879], ["O", 0.1682, 0.9965, 0.0473], ["O", 0.7901, 0.3346, 0.6912], ["O", 0.1684, 0.9397, 0.8215], ["O", 0.6626, 0.7151, 0.6691], ["O", 0.9183, 0.3603, 0.1658], ["Hf", 0.9553, 0.2461, 0.637], ["O", 0.0671, 0.6703, 0.4795], ["O", 0.0458, 0.2415, 0.4839], ["Hf", 0.0744, 0.7773, 0.7821], ["Hf", 0.4278, 0.0583, 0.2215], ["O", 0.255, 0.7964, 0.3406], ["O", 0.4747, 0.6452, 0.2582], ["O", 0.5401, 0.4326, 0.2914], ["Hf", 0.6638, 0.662, 0.9969], ["O", 0.9808, 0.6317, 0.7766], ["O", 0.5531, 0.5118, 0.5319], ["O", 0.5386, 0.0761, 0.896], ["O", 0.7082, 0.5253, 0.8569], ["O", 0.3241, 0.1668, 0.1118], ["O", 0.1919, 0.8022, 0.6233], ["O", 0.2689, 0.3436, 0.6892], ["Ga", 0.4794, 0.9147, 0.4968], ["Ga", 0.9307, 0.28, 0.0204], ["O", 0.8324, 0.5324, 0.5851], ["O", 0.7471, 0.226, 0.2481], ["Hf", 0.1428, 0.1447, 0.1585], ["N", 0.5793, 0.0591, 0.5287], ["Ga", 0.5151, 0.9386, 0.9867], ["O", 0.1085, 0.2549, 0.9886], ["Ga", 0.595, 0.2958, 0.2177], ["Ga", 0.6808, 0.1217, 0.3942], ["Hf", 0.6794, 0.1553, 0.6605], ["Ga", 0.6229, 0.1717, 0.9979], ["N", 0.9366, 0.9293, 0.8816], ["O", 0.3839, 0.9123, 0.8847], ["O", 0.9528, 0.8494, 0.6598], ["O", 0.2669, 0.5288, 0.3755], ["Ga", 0.5785, 0.6741, 0.539], ["O", 0.767, 0.4575, 0.3734], ["O", 0.6759, 0.6978, 0.4008], ["Hf", 0.8294, 0.0767, 0.165], ["Hf", 0.166, 0.3354, 0.8267], ["O", 0.0186, 0.3923, 0.7253]]}, "structure_after_r2scan": {"lattice_angstrom": [[10.838, 0.154, 0.052], [0.154, 11.394, -0.175], [0.052, -0.175, 11.358]], "sites_fractional": [["Ga", 0.3934, 0.5035, 0.2705], ["O", 0.8753, 0.7909, 0.4196], ["Hf", 0.8946, 0.6032, 0.4338], ["O", 0.5844, 0.2338, 0.8194], ["Hf", 0.9133, 0.3033, 0.3348], ["Ga", 0.0056, 0.8365, 0.5108], ["Ga", 0.311, 0.5756, 0.7906], ["O", 0.7195, 0.5175, 0.1064], ["O", 0.476, 0.9097, 0.3161], ["N", 0.24, 0.0736, 0.3023], ["O", 0.8722, 0.8802, 0.1473], ["Hf", 0.3837, 0.4062, 0.601], ["Hf", 0.7006, 0.3994, 0.5365], ["O", 0.4484, 0.4679, 0.7702], ["O", 0.847, 0.0969, 0.6736], ["O", 0.3648, 0.1052, 0.7113], ["O", 0.6579, 0.0357, 0.0785], ["Hf", 0.9116, 0.5435, 0.1031], ["O", 0.0977, 0.7807, 0.9691], ["Ga", 0.3679, 0.321, 0.0658], ["O", 0.9677, 0.1451, 0.2597], ["O", 0.2953, 0.5684, 0.624], ["Ga", 0.1888, 0.2116, 0.4024], ["Ga", 0.9349, 0.8251, 0.0044], ["O", 0.8587, 0.6783, 0.9975], ["O", 0.3171, 0.2891, 0.9118], ["O", 0.9482, 0.4361, 0.934], ["O", 0.2676, 0.7268, 0.8239], ["O", 0.6544, 0.7364, 0.1669], ["O", 0.4186, 0.905, 0.1029], ["Hf", 0.067, 0.0567, 0.903], ["Hf", 0.8773, 0.507, 0.7637], ["O", 0.9889, 0.0548, 0.0656], ["O", 0.0617, 0.9702, 0.4604], ["O", 0.3276, 0.9871, 0.5133], ["Ga", 0.1468, 0.4612, 0.2695], ["Ga", 0.4626, 0.1725, 0.475], ["O", 0.4333, 0.7366, 0.4867], ["Hf", 0.5673, 0.4306, 0.8986], ["O", 0.3016, 0.7202, 0.0921], ["N", 0.549, 0.3174, 0.0546], ["O", 0.2094, 0.509, 0.9057], ["Hf", 0.2765, 0.8502, 0.9716], ["Ga", 0.84, 0.9512, 0.7455], ["O", 0.1303, 0.2969, 0.2723], ["O", 0.0035, 0.4677, 0.368], ["Ga", 0.2304, 0.5774, 0.0585], ["Ga", 0.5842, 0.8392, 0.766], ["Hf", 0.7726, 0.8196, 0.2814], ["Hf", 0.2535, 0.681, 0.4907], ["O", 0.0859, 0.5709, 0.1529], ["Ga", 0.3925, 0.7821, 0.2327], ["N", 0.2953, 0.4508, 0.1482], ["O", 0.8515, 0.6351, 0.2553], ["Hf", 0.3207, 0.9386, 0.6896], ["Hf", 0.6552, 0.5723, 0.2694], ["Ga", 0.2119, 0.9463, 0.3973], ["O", 0.7551, 0.9942, 0.3086], ["Ga", 0.4161, 0.1749, 0.8411], ["O", 0.3254, 0.2735, 0.4771], ["O", 0.4859, 0.879, 0.6424], ["O", 0.6413, 0.8196, 0.9262], ["O", 0.5442, 0.2875, 0.5848], ["O", 0.508, 0.5748, 0.9779], ["N", 0.5266, 0.1677, 0.3121], ["O", 0.6715, 0.9855, 0.7566], ["O", 0.8038, 0.1899, 0.9931], ["O", 0.0579, 0.1803, 0.7739], ["N", 0.7862, 0.2368, 0.4803], ["O", 0.2056, 0.0129, 0.0277], ["O", 0.7784, 0.3311, 0.6913], ["O", 0.1838, 0.9427, 0.8164], ["O", 0.6415, 0.7043, 0.6915], ["O", 0.9211, 0.3739, 0.1609], ["Hf", 0.9453, 0.2393, 0.6329], ["O", 0.0609, 0.6742, 0.4839], ["O", 0.0414, 0.2441, 0.4818], ["Hf", 0.0756, 0.7849, 0.7771], ["Hf", 0.4126, 0.0605, 0.2158], ["O", 0.2526, 0.7935, 0.3403], ["O", 0.4741, 0.6406, 0.2591], ["O", 0.5436, 0.4276, 0.2963], ["Hf", 0.6659, 0.6621, 0.001], ["O", 0.9892, 0.6357, 0.7739], ["O", 0.5426, 0.5058, 0.5402], ["O", 0.4801, 0.0933, 0.9633], ["O", 0.7159, 0.52, 0.8646], ["O", 0.3186, 0.1897, 0.1363], ["O", 0.1932, 0.8093, 0.6189], ["O", 0.2537, 0.3497, 0.7028], ["Ga", 0.4867, 0.9145, 0.4814], ["Ga", 0.9208, 0.2989, 0.0148], ["O", 0.8258, 0.5304, 0.5876], ["O", 0.7514, 0.2271, 0.2388], ["Hf", 0.1305, 0.1408, 0.1561], ["N", 0.586, 0.0575, 0.519], ["Ga", 0.5419, 0.9424, 0.9898], ["O", 0.0864, 0.2406, 0.9961], ["Ga", 0.5924, 0.2898, 0.2164], ["Ga", 0.6896, 0.1235, 0.3913], ["Hf", 0.6657, 0.1499, 0.6637], ["Ga", 0.6295, 0.1776, 0.9847], ["N", 0.9411, 0.9217, 0.872], ["O", 0.4262, 0.8903, 0.8598], ["O", 0.9391, 0.8447, 0.6584], ["O", 0.2668, 0.5245, 0.3828], ["Ga", 0.5736, 0.6668, 0.5498], ["O", 0.7683, 0.4544, 0.3757], ["O", 0.682, 0.6808, 0.4146], ["Hf", 0.829, 0.0685, 0.1549], ["Hf", 0.1422, 0.3457, 0.8388], ["O", 0.0108, 0.3904, 0.7114]]}, "run_times": ["r²SCAN and HSE06 on the channel's crystal in our DFT code (4 atoms): 11 s on 16 vCPUs (Intel Xeon).", "melt, quench and vibrations of the glass with PET-MAD, 6 runs (112 atoms): 1,540 to 2,683 s each on 4 vCPUs (AMD EPYC, Intel Xeon).", "r²SCAN relaxation of the glass in our DFT code, 6 runs (112 atoms): 340 to 745 s each on 16 vCPUs (AMD EPYC, Intel Xeon).", "levels of the glass in our DFT code, once with HSE06 and twice with dielectric-dependent PBE0, 6 runs (112 atoms): 468 to 1,020 s each on 16 vCPUs (AMD EPYC).", "melt and quench of the insulator on the channel with PET-MAD, 10 runs (294 atoms): 734 to 3,215 s each on 16 vCPUs (AMD EPYC, Intel Xeon).", "r²SCAN relaxation of the stack in our DFT code, 10 runs (384 atoms): 381 to 881 s each on 16 vCPUs (AMD EPYC, Intel Xeon)."]}